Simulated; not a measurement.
{"formula": "SrCO3", "space_group": "P2_1/m", "property": "Bader charges", "method": {"name": "r²SCAN, with Bader's analysis of the density", "program": "our DFT code", "known_error": "In our tests on over 100 crystals, our DFT code's and VASP's mean charges of an element differed by 0.01 e in the median, and by about 0.3 e at most, in perchlorates, where our DFT code's match a calculation with all the electrons."}, "notes": ["A Bader charge is not an oxidation state: in a salt it's usually smaller, and in an alloy it also counts how the atoms share the space.", "Our own script averages the atoms' charges, and gives any maximum of the density on a bond between two like atoms of a non-metal or metalloid to those atoms.", "The remaining notes are on the crystal's structure and ground state.", "The gap in r²SCAN is typically 20 to 30% too narrow, by our tests."], "values": {"mean_charges_e": {"Sr": 1.7, "C": 2.34, "O": -1.35}, "mean_basin_volumes_Å3": {"Sr": 16.7, "C": 3.4, "O": 15.5}}, "structure": {"cell": {"a": 4.299, "b": 5.08, "c": 6.417, "beta": 108.21}, "sites": [["Sr", "2e", 0.1082, 0.25, 0.2723], ["C", "2e", 0.5013, 0.25, 0.746], ["O", "2e", 0.8028, 0.25, 0.8682], ["O", "4f", 0.3553, 0.0307, 0.6785]], "relaxed_in": "r²SCAN", "starting_structure": "a calculated one from the Alexandria database"}, "ground_state": {"method": "r²SCAN", "program": "our DFT code", "energy_above_hull_meV_per_atom": 18, "magnetic_order": "none"}, "notes_on_the_results": {"notes": ["The remaining notes are on the crystal's structure and ground state.", "The crystal lies 18 meV per atom above another structure of this formula, a measured one (COD 9008198) in space group Pnma."]}, "run_times": {"this_property": ["Our DFT code, r²SCAN single point with Bader charges (10 atoms, 270 k-points): 16 s on 4 vCPUs (AMD EPYC)."]}}